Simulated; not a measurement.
{"formula": "Cs2TlInI6", "space_group": "R-3", "property": "relaxed structure and formation energy", "method": {"name": "r²SCAN+rVV10", "program": "our DFT code"}, "notes": ["A learned potential took the relaxation's first steps, and DFT finished it. No distortion of lower symmetry was looked for, except any that an order of spins or orbitals brings, so the crystal may be unstable against one.", "The values with spin–orbit coupling rest on a further run, with no atom moved. All the others leave it out. In our tests on six compounds, our DFT code and VASP differed by 0.01 eV per atom on average in the coupling's effect on the formation energy.", "The hull is built from a list of measured and predicted phases of these elements, in the same method. Most of those were relaxed by a learned potential and then loosely by DFT, which in a few left the potential's cell as it was.", "Without spin–orbit coupling, which lowers free atoms of Tl, Pb, Bi and Po, the cohesive energy is too high.", "The formation energy is relative to bcc Cs, hcp Tl, fcc In and solid I₂.", "Without spin–orbit coupling, the gap in r²SCAN+rVV10 of a halide of Tl or Pb is typically about 10% too narrow.", "With spin–orbit coupling a gap in r²SCAN+rVV10 is usually too narrow, so it needn't be nearer the real one than the gap without."], "values": {"formation_energy_eV_per_atom": -1.112, "energy_above_hull_meV_per_atom": 28, "cohesive_energy_eV_per_atom": 2.64, "band_gap_eV": 1.36, "gap_is_direct": false, "least_direct_gap_eV": 1.78, "density_g_per_cm3": 4.89, "volume_Å3_per_atom": 45.74, "magnetic_order": "none", "formation_energy_with_spin_orbit_eV_per_atom": -1.089, "band_gap_with_spin_orbit_eV": 1.25, "least_direct_gap_with_spin_orbit_eV": 1.6, "dimensions_of_bonding": 3, "is_polar": false, "nearest_neighbours_Å": {"In–I": 2.92, "Tl–I": 3.32, "Cs–I": 3.87}, "neighbours": {"Cs": "9 I (3 at 3.87, 3 at 4.15 and 3 at 4.36 Å) [3 more I at 5.05 Å]", "Tl": "6 I at 3.32 Å [TlI₆ octahedron, angles 83 to 97°]", "In": "6 I at 2.92 Å [InI₆ octahedron]", "I": "1 In at 2.92 Å, 1 Tl at 3.32 Å (In–I–Tl 158°) and 3 Cs (1 at 3.87, 1 at 4.15 and 1 at 4.36 Å)"}, "lowest_mixture_of_other_formulas": [{"formula": "CsInI4", "space_group": "P2_1/c", "share_of_atoms": 0.6, "formation_energy_eV_per_atom": -1.058, "structure_is_from": "the Materials Project"}, {"formula": "CsI", "space_group": "Pm-3m", "share_of_atoms": 0.2, "formation_energy_eV_per_atom": -1.802, "structure_is_from": "the Materials Project"}, {"formula": "TlI", "space_group": "Cmcm", "share_of_atoms": 0.2, "formation_energy_eV_per_atom": -0.724, "structure_is_from": "the Materials Project"}], "energy_above_that_mixture_meV_per_atom": 28}, "structure": {"cell": {"a": 8.905, "c": 19.981}, "sites": [["Cs", "6c", 0, 0, 0.2469], ["Tl", "3a", 0, 0, 0], ["In", "3b", 0, 0, 0.5], ["I", "18f", 0.032, 0.4498, 0.2503]], "relaxed_in": "r²SCAN+rVV10", "before_relaxation": {"source": "a calculated one from the Alexandria database", "space_group": "R-3", "cell": {"a": 9.047, "c": 20.813}, "sites": [["Cs", "6c", 0, 0, 0.2534], ["Tl", "3a", 0, 0, 0], ["In", "3b", 0, 0, 0.5], ["I", "18f", 0.0323, 0.4507, 0.2485]]}}, "notes_on_the_results": {"notes": ["Through its 6 I, Tl shares corners with 6 In. Through its 6 I, In shares corners with 6 Tl. That count leaves out Cs.", "Another structure of this formula, one from the Materials Project in space group Fm-3m, lies 10 meV per atom above the crystal.", "No moments survive from a start with parallel spins.", "The band gap is indirect, from the zone-boundary point k = (0, 0.5, 1) to the zone-boundary point k = (0.5, 0, 0.5). The least direct gap lies at the zone-boundary point k = (0.5, 0, 0.5). Here k is in the reciprocal axes of the conventional cell."], "on_the_method": {"known_error": "On compounds with a large volume per atom in our tests, it missed measured formation enthalpies by 0.06 eV per atom and volumes by 1.7% on average. Its competing phases and elements may have used any of our builds. Put on one zero, their energies agreed within 0.13 meV per atom in nine of ten, but about one magnetic run in fifty ended in another state."}}, "run_times": {"relaxation_and_ground_state": ["The learned potential PET-MAD, first guess at the structure, which DFT may not use (10 atoms): 11 s on 4 vCPUs (Intel Xeon).", "Our DFT code, r²SCAN+rVV10 single point, 2 runs (10 atoms): 14 s (16 k-points) and 22 s (3×3×3 k-mesh, spin-polarised) on 4 vCPUs (Intel Xeon).", "Our DFT code, r²SCAN+rVV10 relaxation, 2 runs (10 atoms): 7 s (98 k-points, 2 steps) and 18 s (3×3×3 k-mesh, 7 steps) on 16 vCPUs (Intel Xeon).", "Our DFT code, r²SCAN+rVV10 single point with band energies, 2 runs (10 atoms, 3×3×3 k-mesh): 11 s (bands at 45 k-points) and 17 s (bands at 59 k-points) on 16 vCPUs (Intel Xeon).", "Our DFT code, r²SCAN+rVV10+SOC single point with band energies, 2 runs (10 atoms, 16 k-points): 10 s (with a search for the band edges over many further k-points) and 13 s (bands at 9 k-points) on 16 vCPUs.", "Together these used 23 vCPU-minutes."]}}